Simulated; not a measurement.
{"formula": "Mg2GaPN4", "space_group": "Pmn2_1", "property": "point defect", "of": {"defect": "Co on Mg's site"}, "method": {"name": "HSE06 supercell at one k-point, with the atoms held where r²SCAN left them after a search in PBEsol, and corrected for its size", "program": "VASP 6.6.1, with our DFT code for the band gap and the permittivities, and pydefect 0.10.1 for the correction", "known_error": "Twelve levels of V to Ni in five semiconductors, none an oxide or halide, lay 0.2 eV too near the valence band on average and up to 0.75."}, "notes": ["Charges from +3 to −3 were calculated, in a supercell of 64 atoms whose images lie 9.8 Å apart. There, at one mean-value k-point, away from Γ, VASP relaxed 37 defect structures with PBEsol, and then, with r²SCAN, the best at each charge that the defect held. A relaxation stops, often at its first step in the second functional, once it is predicted to gain under 4 meV more in the first or 8 meV in the second, and that gain is counted. One that runs out of steps may have up to 50 meV left. The size correction (after Kumagai and Oba) uses a static permittivity of 7.3 to 9.7 by axis.", "VASP then ran HSE06 on four of the defect's structures and on the perfect cell, with the atoms held. Those are the states that were stable in r²SCAN or might become so, with any other spin that lay lowest in PBEsol but that neither of the two could hold, and the hybrid hasn't tested any other charge. The valence-band top is the perfect cell's highest level, moved by r²SCAN's step from its k-point to the true top, and the gap of 4.0 eV is HSE06's by our DFT code.", "Where Co has a partly filled d or f shell, its levels are less sure, since its structures and spins come from semilocal functionals, and a hybrid too can misplace such a shell.", "Only the nearest neighbours are listed, so longer bonds may be left out.", "The remaining notes are on the crystal's structure and ground state.", "The gap in r²SCAN is typically 20 to 30% too narrow, by our tests."], "caution": "Some of these results are doubtful; see the notes after them.", "structure": {"cell": {"a": 6.144, "b": 5.633, "c": 5.075}, "sites": [["Mg", "4b", 0.2479, 0.171, 0], ["Ga", "2a", 0, 0.3542, 0.4933], ["P", "2a", 0, 0.6644, 0.9904], ["N", "2a", 0, 0.3924, 0.1112], ["N", "2a", 0, 0.6553, 0.667], ["N", "4b", 0.2226, 0.8126, 0.089]], "relaxed_in": "r²SCAN", "starting_structure": "a calculated one from the Alexandria database"}, "values": {"host_band_gap_eV": 4.05, "stable_charges": [1, 0, -1], "transition_levels": [{"charges": "+1/0", "above_valence_band_eV": 0.66, "below_conduction_band_eV": 3.39}, {"charges": "0/-1", "above_valence_band_eV": 3.76, "below_conduction_band_eV": 0.29}]}, "ground_state": {"method": "r²SCAN", "program": "our DFT code", "energy_above_hull_meV_per_atom": 34, "magnetic_order": "none"}, "notes_on_the_results": {"notes": ["As the Fermi level rises through the gap, the defect's charge goes from +1 to 0, then −1. (+1/0) lies 0.66 eV above the valence-band top and 3.39 eV below the conduction-band bottom. (0/−1) lies 3.76 eV above the valence-band top and 0.29 eV below the conduction-band bottom.", "Counting from the valence-band top, the study from r²SCAN's energies, in the same gap, has (+1/0) at 1.20 eV; (0/−1) at 3.54 eV.", "At a charge of +1, with four unpaired electrons and 80% of the atoms' spin on one Co, it has 4 N at 1.94 to 2.01 Å, where Mg had 4 N at 2.02 to 2.10 Å. At a charge of 0, with three unpaired electrons and 93% of the atoms' spin on one Co, it has 4 N at 2.01 to 2.06 Å, where Mg had 4 N at 2.02 to 2.10 Å. At a charge of −1, with two unpaired electrons and 97% of the atoms' spin on one Co, it has 4 N at 1.96 to 2.17 Å, where Mg had 4 N at 2.02 to 2.10 Å.", "HSE06 often makes so wide a gap too narrow, by a few tenths of an eV or, in the widest, by over 2 eV, so levels may lie further from one edge or both than is given, and one just inside the true gap may be missed."]}, "run_times": {"this_property": ["Our DFT code, r²SCAN single point (16 atoms, 54 k-points): 19 s on 4 vCPUs (Intel Xeon Platinum 8375C).", "Our DFT code, HSE06 single point with band energies (16 atoms, 36 k-points, bands at 1 k-point): 40 s on 16 vCPUs (AMD EPYC).", "Our DFT code, r²SCAN single point with band energies (16 atoms, 108 k-points, bands at 4 k-points): 10 s on 4 vCPUs (Intel Xeon 6975P-C).", "Our DFT code, r²SCAN DFPT Γ-point phonons, permittivity and Born charges with their ground state (16 atoms, 54 k-points, further k-points of its own for the field's response): 47 s on 16 vCPUs (AMD EPYC).", "pydefect, finite-size charge corrections, 43 runs: 2 to 4 s each on 4 vCPUs (AMD EPYC), summing to 1.7 min.", "Its runs, timed or not, include those on the perfect crystal, and the semilocal search for the defect's structures."]}}